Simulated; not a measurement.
{"formula": "Ni3FeSn2(PO4)6", "space_group": "R3", "property": "magnetic ground state among collinear orders", "method": {"name": "r²SCAN+U (U = 2.4 eV on Ni and 2.5 eV on Fe)", "program": "dft", "known_error": "On oxides and halides with a U in our tests, it told rightly whether a magnet has a net moment or is an antiferromagnet in 158 of 184, missed measured ordered moments by 0.3 μB on average, and gave an order to 10 of 11 that really have none. Its competing phases and elements may have used any of our builds. Put on one zero, their energies agreed within 0.13 meV per atom in nine of ten, but about one magnetic run in fifty ended in another state."}, "notes": ["The moments are spins alone, and a site's is that within a sphere whose radius is about 0.4 of its atom's shortest bond.", "A label such as Ni1 counts that element's sites, in the structure's order.", "The values with spin–orbit coupling rest on a further run, with no atom moved and the spins started along c. All the others leave it out.", "The polarisation is averaged over about 0.1 eV."], "caution": "Some of these results are doubtful; see the notes after them.", "values": {"magnetic_order": "ferrimagnetic", "kind_of_order_is_decided_in_this_method": false, "net_moment_μB_per_formula_unit": 2.0, "magnetisation_T": 0.054, "site_moments_μB": {"Ni1": -1.79, "Ni2": -1.79, "Ni3": 1.64, "Fe": 3.94, "O3": 0.04, "O4": -0.08, "O5": 0.09, "O6": -0.08}, "spin_polarisation_at_fermi_level_percent": 97, "whole_band_gap_of_the_insulating_spin_eV": 2.64, "with_spin_orbit": {"sizes_of_spin_moments_μB": {"Ni": {"from": 1.64, "to": 1.79}, "Fe": 3.94}, "net_spin_moment_μB_per_formula_unit": 2.0}, "without_it_on_the_same_k_points": {"sizes_of_spin_moments_μB": {"Ni": {"from": 1.64, "to": 1.79}, "Fe": 3.94}, "net_spin_moment_μB_per_formula_unit": 2.0}, "list_of_orders": [{"order": "Fe opposed to Ni (spins opposed in all of the Fe–Ni3 pairs at 4.13 Å, none of the Ni1–Ni2 pairs at 4.19 Å, all of the Fe–Ni1 pairs at 5.02 Å and none of the Ni2–Ni3 pairs at 5.04 Å)", "energy_meV_per_magnetic_atom": -1.3}, {"order": "parallel spins", "energy_meV_per_magnetic_atom": 0}, {"order": "the ground state's order (spins opposed in none of the Fe–Ni3 pairs at 4.13 Å, none of the Ni1–Ni2 pairs at 4.19 Å, all of the Fe–Ni1 pairs at 5.02 Å and all of the Ni2–Ni3 pairs at 5.04 Å)", "energy_meV_per_magnetic_atom": 0.8}]}, "structure": {"cell": {"a": 8.61, "c": 20.279}, "sites": [["Ni", "3a", 0, 0, 0], ["Ni", "3a", 0, 0, 0.2065], ["Ni", "3a", 0, 0, 0.4992], ["Fe", "3a", 0, 0, 0.7023], ["Sn", "3a", 0, 0, 0.3535], ["Sn", "3a", 0, 0, 0.8534], ["P", "9b", -0.0006, 0.7031, 0.1032], ["P", "9b", 0.0363, 0.3687, 0.2683], ["O", "9b", -0.0059, 0.8243, 0.4256], ["O", "9b", 0.0068, 0.1762, 0.2818], ["O", "9b", 0.0053, 0.8326, 0.7794], ["O", "9b", 0.0052, 0.7978, 0.1659], ["O", "9b", 0.0143, 0.2065, 0.6633], ["O", "9b", 0.1366, 0.679, 0.708], ["O", "9b", 0.1375, 0.4531, 0.2065], ["O", "9b", 0.1648, 0.4903, 0.5917]], "relaxed_in": "r²SCAN+U (U = 2.4 eV on Ni and 2.5 eV on Fe)", "starting_structure": "a calculated one from the Alexandria database"}, "ground_state": {"method": "r²SCAN+U", "program": "dft", "energy_above_hull_meV_per_atom": 110}, "notes_on_the_results": {"notes": ["By their coarse meshes of k-points, the list's energies can be several meV off.", "The magnetic order is undecided, since the lowest states are too close to rank with confidence. One of them has a net moment of 6.0 μB per formula unit, and the values are for another. Spins are parallel out to 4.19 Å, and opposed in all of the Fe–Ni1 pairs at 5.02 Å and in all of the Ni2–Ni3 pairs at 5.04 Å.", "This is the lowest state found from 34 collinear starts. The list's distances and energies, per Ni or Fe atom, are from rougher runs with fewer k-points, on the structure relaxed from parallel spins. With the two compared states relaxed and with the full k-points, this state lies 3.1 meV per Ni or Fe atom below parallel spins. The order that is lowest in the list has no final run to set against this one, so the pattern of the opposed spins is in doubt. The list leaves out further states, from +1.9 up.", "The Fe ions lie on a symmetry axis and, by a rough count from the net moment, may have their d level partly filled, and no run started from a Jahn–Teller distortion that alternates from ion to ion. So r²SCAN+U could have missed a gap that needs such a distortion, or an order of the orbitals or charges.", "The electrons with a U may settle in several states, and this is the lowest that a search found in this cell.", "The ground state's Fermi level lies less than 0.1 eV below a gap of about 2.4 eV, with 1 hole between them for every 36 atoms. A functional without exact exchange, or a high symmetry, can spread out a carrier that the real crystal traps. It is a half-metal, with its gap in the minority spin.", "The crystal comes out as a metal with its U, which suits insulators: a U favours moments, and an order of charges or orbitals that would open a gap can be missed."]}}